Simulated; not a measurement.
{"formula": "Sr2YSbO6", "space_group": "R-3", "property": "surface energy and band edges", "of": {"face": "(0 1 -1 2)", "terminations": ["O, with 2 Sr at 0.12 Å beneath it as cut", "2 O, with YSb at 0.29 Å beneath it as cut"]}, "method": {"name": "r²SCAN on a slab, with HSE06 for the band edges that are marked so", "program": "dft", "known_error": "In our tests on ten faces, ionisation energies were on average 0.4 eV off in HSE06 and 0.8 in r²SCAN, and up to 1.1 and 1.7 too low (MgO), and seven faces' affinities 0.3 and 0.4 eV off on average, and up to 0.9 and 1.2; the surface energy is untested."}, "notes": ["The band edges are the crystal's own, and leave out the face's states in the gap, which either side may hold.", "The cut breaks 17.6 Sr–O (2.54 to 3.02 Å), 2.9 Sb–O (1.99 Å) and 2.9 Y–O (2.22 Å) bonds per nm², for the two new faces together.", "The slab's two sides differ, so its energy and stress are their means, and any pair of numbers is in the order of the terminations.", "The slab is bare and stoichiometric. A learned potential (PET-OMat) chose its cut and starting positions, from which r²SCAN relaxed it, with its middle held. A reconstruction may have been missed.", "The values leave out spin–orbit coupling.", "The remaining notes are on the crystal's structure and ground state.", "The gap in r²SCAN is typically 20 to 30% too narrow, by our tests."], "caution": "Some of these results are doubtful; see the notes after them.", "structure": {"cell": {"a": 5.874, "c": 14.157}, "sites": [["Sr", "6c", 0, 0, 0.254], ["Y", "3a", 0, 0, 0], ["Sb", "3b", 0, 0, 0.5], ["O", "18f", 0.0233, 0.4427, 0.2471]], "relaxed_in": "r²SCAN", "starting_structure": "a calculated one from the Alexandria database", "slab": {"atoms": 50, "thickness_A": 20.7, "surface_cell": {"a": 5.81, "b": 5.87, "gamma": 90.0}}}, "values": {"mean_surface_energy_J_per_m2": 1.2, "ionisation_energy_eV": [4.65, 5.68], "electron_affinity_eV": [-0.12, 0.92], "ionisation_energy_hse06_eV": [5.37, 6.36], "electron_affinity_hse06_eV": [-0.36, 0.64], "filled_surface_states_above_valence_top_eV": 0.49, "empty_surface_states_below_conduction_bottom_eV": 1.53, "mean_tensile_surface_stress_averaged_over_directions_N_per_m": 1.2, "outer_atoms_move_out_from_slab_middle_A": [{"O": -0.04}, {"O": {"least": -0.16, "greatest": -0.01}}]}, "ground_state": {"method": "r²SCAN", "program": "dft", "energy_above_hull_meV_per_atom": 7, "magnetic_order": "none"}, "notes_on_the_results": {"notes": ["The lowest of the face's empty states lies only 1.41 eV under the lower of the two vacuum levels. If it's on that side, it may reach well outside the face.", "The remaining notes are on the crystal's structure and ground state.", "The crystal lies 7 meV per atom above another structure of this formula, one from the Materials Project in space group P2_1/c."]}, "run_times": {"this_property": ["The learned potential PET-OMat, first guess at the structure, which DFT may not use (10 atoms): 9 s on 4 vCPUs (AMD EPYC).", "The learned potential PET-OMat, screening and relaxations of candidate slabs, 3 runs (at most 128 atoms): from 57 s (1 face) to 9.0 min (13 faces) on 16 vCPUs (Intel Xeon), summing to 11 min.", "r²SCAN single point, 9 runs (cell with vacuum): from 6 s (40 atoms, 6 k-points) to 80 s (50 atoms, 16 k-points) on 16 vCPUs, summing to 4.6 min.", "r²SCAN single point, 4 runs: from 16 s (10 atoms, 96 k-points) to 56 s (30 atoms, 9 k-points, cell with vacuum) on 4 vCPUs (Intel Xeon), summing to 1.8 min.", "r²SCAN relaxation in a fixed cell, 6 runs (cell with vacuum): from 27 s (40 atoms, 6 k-points, 5 steps) to 51 s (60 atoms, 6 k-points, 7 steps) on 16 vCPUs (Intel Xeon), summing to 3.9 min.", "r²SCAN single point with band energies, 3 runs (cell with vacuum): from 82 s (60 atoms, 12 k-points, bands at 29 k-points) to 1.9 min (50 atoms, 16 k-points, bands at 38 k-points) on 16 vCPUs (Intel Xeon), summing to 5.0 min.", "r²SCAN single point with band energies, 2 runs (10 atoms, bands at 1 k-point): 8 s (50 k-points) and 8 s (4×4×4 k-mesh) on 4 vCPUs (Intel Xeon).", "HSE06 single point with band energies (10 atoms, 50 k-points, bands at 4 k-points): 15 s on 16 vCPUs (AMD EPYC).", "HSE06 single point, 3 runs (cell with vacuum): from 59 s to 96 s (both of those: 40 atoms, 6 k-points) on 16 vCPUs (Intel Xeon), summing to 3.6 min.", "Together these used 7.8 vCPU-hours.", "These runs were for 3 cuts of its faces together."]}}